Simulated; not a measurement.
{"formula": "C8H10ClN3O2", "space_group": "P-1", "property": "spin–orbit splittings at the band edges", "method": {"name": "r²SCAN with spin–orbit coupling", "program": "dft", "known_error": "In our tests on 11 semiconductors with no atom heavier than tellurium, r²SCAN's split-off energies were typically 5% under the measured ones (in Carrier and Wei, arXiv:cond-mat/0403409), while its gaps are usually too narrow, and its spin splittings have had only one test against measurement (Sakano et al., arXiv:1205.3005)."}, "notes": ["The bands, and so the gap, were made self-consistent with spin–orbit coupling, with no atom moved.", "The crystal has an inversion, which with time reversal keeps every level twofold, so no band's spins are split.", "Coordinates of k are in the reciprocal axes of the conventional cell.", "The remaining notes are on the crystal's structure and ground state.", "In a crystal of molecules, the gap in r²SCAN+rVV10 was typically 35 to 45% narrower than by G₀W₀ in our tests."], "structure": {"cell": {"a": 5.364, "b": 8.017, "c": 11.292, "alpha": 80.74, "beta": 85.17, "gamma": 72.57}, "sites": [["C", "2i", 0.0271, 0.0743, 0.1201], ["C", "2i", 0.0733, 0.214, 0.6024], ["C", "2i", 0.0655, 0.937, 0.2136], ["C", "2i", 0.1608, 0.7731, 0.4703], ["C", "2i", 0.2064, 0.7902, 0.8839], ["C", "2i", 0.3415, 0.9306, 0.6968], ["C", "2i", 0.3621, 0.3546, 0.2217], ["C", "2i", 0.3913, 0.7916, 0.7899], ["H", "2i", 0.0263, 0.3325, 0.646], ["H", "2i", 0.0571, 0.5237, 0.1294], ["H", "2i", 0.0531, 0.5968, 0.6015], ["H", "2i", 0.1787, 0.0742, 0.0503], ["H", "2i", 0.2517, 0.2063, 0.5469], ["H", "2i", 0.2408, 0.8256, 0.2191], ["H", "2i", 0.2431, 0.6832, 0.9583], ["H", "2i", 0.2869, 0.3778, 0.0433], ["H", "2i", 0.3683, 0.6184, 0.6096], ["H", "2i", 0.4773, 0.9397, 0.6218], ["O", "2i", 0.2912, 0.3989, 0.323], ["O", "2i", 0.3055, 0.867, 0.4381], ["N", "2i", 0.1195, 0.0631, 0.6976], ["N", "2i", 0.2005, 0.6461, 0.5648], ["N", "2i", 0.2333, 0.4281, 0.1228], ["Cl", "2i", 0.3256, 0.2975, 0.8661]], "relaxed_in": "r²SCAN+rVV10", "starting_structure": "a measured one from the Crystallography Open Database"}, "values": {"r²SCAN_gap_without_the_coupling_eV": 3.02, "r²SCAN_gap_with_the_coupling_eV": 3.01, "valence_top_at": "near k = (−0.33, 0.08, 0.08)", "conduction_bottom_at": "zone-boundary point k = (0.5, 0, 0.5)", "valence_spin_splitting_meV": 0, "valence_spin_splitting_coefficient_α_eV_Å": 0, "conduction_spin_splitting_meV": 0, "conduction_spin_splitting_coefficient_α_eV_Å": 0}, "ground_state": {"method": "r²SCAN+rVV10", "program": "dft", "energy_above_hull_meV_per_atom": 186, "magnetic_order": "none"}, "notes_on_the_results": {"notes": ["Without the coupling, neither edge is a threefold level that lies clear of the other bands, so no split-off energy is given."]}, "run_times": {"this_property": ["r²SCAN single point, 2 runs (48 atoms): 5 s (24 k-points) and 26 s (96 k-points) on 16 vCPUs (AMD EPYC).", "r²SCAN single point with band energies, 2 runs (48 atoms, 24 k-points): 10 s (bands at 38 k-points) and 20 s (bands at 110 k-points) on 16 vCPUs (AMD EPYC).", "r²SCAN+SOC single point with band energies (48 atoms, 24 k-points, with a search for the band edges over many further k-points): 21 s on 16 vCPUs (AMD EPYC).", "Together these used 22 vCPU-minutes."]}}